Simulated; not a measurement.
{"formula": "CoNbTe2", "space_group": "Cmce", "property": "band gap", "method": {"name": "HSE06, without phonons or spin–orbit coupling", "program": "dft", "known_error": "In our tests HSE06 left no gap in two magnets that are measured to have one of about 1 eV or more."}, "notes": ["The calculation keeps the crystal's symmetry, so it could miss a gap that needs orbitals or charges to order, or atoms to pair.", "The remaining notes are on the crystal's structure and ground state.", "A measured crystal that otherwise matches it is reported with a distortion to a lower symmetry, which the calculated one lacks.", "r²SCAN+rVV10 can give a metal moments that are too large, or that the real one lacks, and can choose the wrong order."], "values": {"band_gap_eV": 0.0}, "structure": {"cell": {"a": 7.863, "b": 14.681, "c": 6.292}, "sites": [["Co", "8f", 0, 0.0576, 0.1473], ["Nb", "8d", 0.2916, 0, 0], ["Te", "8e", 0.25, 0.1598, 0.25], ["Te", "8f", 0, 0.1106, 0.7544]], "relaxed_in": "r²SCAN+rVV10", "starting_structure": "a calculated one from the Materials Project"}, "ground_state": {"method": "r²SCAN+rVV10", "program": "dft", "energy_above_hull_meV_per_atom": 78, "band_gap_eV": 0.0, "band_gap_with_spin_orbit_eV": 0.0, "magnetic_order": "antiferromagnetic"}, "notes_on_the_results": {"notes": ["The remaining notes are on the crystal's structure and ground state.", "The crystal lies 78 meV per atom above another structure of this formula, one built by analogy with a form of CoTaTe₂, in space group P3m1."]}, "run_times": {"this_property": ["HSE06 single point with band energies (16 atoms, 48 k-points, bands at 9 k-points, spin-polarised): 68 min on 16 vCPUs (AMD EPYC).", "PBEsol+U single point, 6 runs (16 atoms, 8 k-points, spin-polarised): 20 to 39 s each on 4 vCPUs (AMD EPYC), summing to 3.2 min.", "PBEsol+U search for the lowest filling of the orbitals (16 atoms, 8 k-points, spin-polarised, light settings): 8.9 min on 4 vCPUs (AMD EPYC).", "PBEsol+U single point, 2 runs (16 atoms, 8 k-points, spin-polarised): 44 s to 3.9 min each on 4 vCPUs (AMD EPYC).", "HSE06 single point with band energies, with its SCF unconverged, 2 runs (16 atoms, 48 k-points, bands at 9 k-points, spin-polarised): 3.8 to 5.8 min each on 32 vCPUs (AMD EPYC).", "Together these used 24 vCPU-hours."]}}